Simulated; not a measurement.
{"material": "amorphous Hf₀.₇Nd₀.₃O₁.₈₅ on 4H-SiC", "family": "amorphous insulators on GaN and silicon carbide", "design": {"channel": "4H-SiC", "host": "Hf", "guest": "Nd", "share": 0.3, "nitrogen": 0}, "what": "one periodic stack of amorphous Hf₀.₇Nd₀.₃O₁.₈₅ and 4H-SiC(0001), with two interfaces", "formula": "Hf23Nd10C120H24O73Si120", "method": "Quenched from the melt with the learned potential PET-MAD, and partly relaxed in r²SCAN (our DFT code) with the channel's inner planes held. The barriers use this stack's line-up, HSE06 edges for the channel, and dielectric-dependent PBE0 edges for the vibrating glass. The channel is two mirrored halves, whose backs are capped with hydrogen and face each other across a gap.", "check_against_measurements": {"summary": "Barriers for holes were compared with 18 photoemission values from three groups, mostly of simple oxides on GaN. A change of insulator within one group's values was 0.63 eV off, against 1.03 eV for predicting no change, but among the metal oxides alone it was hardly better than predicting no change. Barriers for electrons failed the same check (1.6 eV off, no better than no change), and oxynitrides, the interface's own dipole and the other properties are unchecked.", "properties": {"barrier for holes": {"bar": "missed, with an error in a change of 0.63 eV, where 0.5 was allowed and predicting no change gives 1.03", "least_change_taken_as_resolved": "0.65 eV"}}, "failed": {"barrier for electrons": "an error in a change of 1.63 eV, against a bar of 0.50 and 1.60 for predicting no change"}}, "known_limit": "Against 12 measured cases on GaN and SiC, ten of this method's conduction edges were within about 0.8 eV, as often high as low. MgO's was about 3 eV too low, and that of an oxide of Al and Ti 1.5 eV too high. So a change in the barrier for electrons between insulators was no better than predicting none. Where our DFT code holds a lanthanide's 4f shell in the core, it uses pslibrary's PAW files with an added f projector. That projector was set by agreement with VASP, so a repeat in VASP isn't wholly independent.", "caveats": ["The learned potential treated Nd as La. DFT has Nd with its 4f shell in the core, so the edges leave out any 4f levels.", "By our own rule, a cell is partly crystallised if its cations' strongest Bragg peak is over half a perfect crystal's. Glassy ones have 0.15 to 0.4 of it, and some lie between.", "The hybrid's gaps of these glasses can miss those of real films by about 2 eV either way. Silica's is 9.9 eV against a measured 8.9 (Afanas'ev and Stesmans, 2000), and MgO's barriers on GaN are 2.3 eV for holes and 0.1 for electrons, against a measured 1.2 and 2.8 (Supardan and colleagues, 2019)."], "against_photoemission": "This very pair wasn't compared. In the check's HfO₂ on 4H-SiC, the insulator's conduction edge over the channel's valence edge is 0.23 eV above one group's measured value, and the barrier for holes is 0.57 eV above one group's measured value. This design may miss by another amount.", "quench_ps": 13.8, "partly_crystallised": false, "strongest_bragg_peak_of_the_cations": 0.366, "barriers_ev": {"electrons": 0.119, "holes": 2.587}, "r2scan_gap_at_one_k_point_ev": 2.438, "largest_force_left_ev_angstrom": 0.141, "structure_from_learned_potential": {"lattice_angstrom": [[9.228, 5.328, 0.0], [-9.228, 5.328, 0.0], [0.0, 0.0, 44.697]], "sites_fractional": [["Si", 0.998, 0.4995, 0.6134], ["Si", 0.1652, 0.8347, 0.6131], ["Si", 0.9898, 0.9935, 0.615], ["Si", 0.1611, 0.3285, 0.6154], ["Si", 0.3315, 0.6705, 0.613], ["Si", 0.3372, 0.167, 0.614], ["Si", 0.5033, 0.4974, 0.6139], ["Si", 0.6608, 0.8292, 0.6134], ["Si", 0.5022, 0.003, 0.6125], ["Si", 0.6741, 0.3327, 0.6112], ["Si", 0.8345, 0.6671, 0.6125], ["Si", 0.8272, 0.1591, 0.6136], ["C", 0.1637, 0.6661, 0.5993], ["C", 0.3326, 0.9996, 0.5992], ["C", 0.1636, 0.163, 0.6015], ["C", 0.3314, 0.4978, 0.6014], ["C", 0.4984, 0.833, 0.5988], ["C", 0.5026, 0.3322, 0.5991], ["C", 0.666, 0.6655, 0.5996], ["C", 0.8287, 0.9956, 0.5992], ["C", 0.6681, 0.1646, 0.5977], ["C", 0.8365, 0.5027, 0.598], ["C", 0.9993, 0.8349, 0.5992], ["C", 0.9965, 0.3304, 0.6007], ["Si", 0.1658, 0.6665, 0.5568], ["Si", 0.3331, 0.0, 0.5569], ["Si", 0.1659, 0.1658, 0.5578], ["Si", 0.3328, 0.4993, 0.5577], ["Si", 0.4999, 0.8333, 0.5567], ["Si", 0.5002, 0.3331, 0.5569], ["Si", 0.6664, 0.6664, 0.557], ["Si", 0.8324, 0.9991, 0.557], ["Si", 0.6671, 0.166, 0.5562], ["Si", 0.8343, 0.5008, 0.5563], ["Si", 0.0, 0.8341, 0.5569], ["Si", 0.9993, 0.3328, 0.5574], ["C", 0.1667, 0.5, 0.5428], ["C", 0.3333, 0.8333, 0.5428], ["C", 0.1667, 1.0, 0.5428], ["C", 0.3333, 0.3333, 0.5428], ["C", 0.5, 0.6667, 0.5428], ["C", 0.5, 0.1667, 0.5428], ["C", 0.6667, 0.5, 0.5428], ["C", 0.8333, 0.8333, 0.5428], ["C", 0.6667, 1.0, 0.5428], ["C", 0.8333, 0.3333, 0.5428], ["C", 0.0, 0.6667, 0.5428], ["C", 0.0, 0.1667, 0.5428], ["Si", 0.1667, 0.5, 0.5005], ["Si", 0.3333, 0.8333, 0.5005], ["Si", 0.1667, 1.0, 0.5005], ["Si", 0.3333, 0.3333, 0.5005], ["Si", 0.5, 0.6667, 0.5005], ["Si", 0.5, 0.1667, 0.5005], ["Si", 0.6667, 0.5, 0.5005], ["Si", 0.8333, 0.8333, 0.5005], ["Si", 0.6667, 1.0, 0.5005], ["Si", 0.8333, 0.3333, 0.5005], ["Si", 0.0, 0.6667, 0.5005], ["Si", 0.0, 0.1667, 0.5005], ["C", 0.1667, 0.6667, 0.4863], ["C", 0.3333, 0.0, 0.4863], ["C", 0.1667, 0.1667, 0.4863], ["C", 0.3333, 0.5, 0.4863], ["C", 0.5, 0.8333, 0.4863], ["C", 0.5, 0.3333, 0.4863], ["C", 0.6667, 0.6667, 0.4863], ["C", 0.8333, 0.0, 0.4863], ["C", 0.6667, 0.1667, 0.4863], ["C", 0.8333, 0.5, 0.4863], ["C", 0.0, 0.8333, 0.4863], ["C", 0.0, 0.3333, 0.4863], ["Si", 0.1667, 0.6667, 0.4441], ["Si", 0.3333, 0.0, 0.4441], ["Si", 0.1667, 0.1667, 0.4441], ["Si", 0.3333, 0.5, 0.4441], ["Si", 0.5, 0.8333, 0.4441], ["Si", 0.5, 0.3333, 0.4441], ["Si", 0.6667, 0.6667, 0.4441], ["Si", 0.8333, 0.0, 0.4441], ["Si", 0.6667, 0.1667, 0.4441], ["Si", 0.8333, 0.5, 0.4441], ["Si", 0.0, 0.8333, 0.4441], ["Si", 0.0, 0.3333, 0.4441], ["C", 1.0, 0.5, 0.4302], ["C", 0.1667, 0.8333, 0.4302], ["C", 0.0, 0.0, 0.4302], ["C", 0.1667, 0.3333, 0.4302], ["C", 0.3333, 0.6667, 0.4302], ["C", 0.3333, 0.1667, 0.4302], ["C", 0.5, 0.5, 0.4302], ["C", 0.6667, 0.8333, 0.4302], ["C", 0.5, 1.0, 0.4302], ["C", 0.6667, 0.3333, 0.4302], ["C", 0.8333, 0.6667, 0.4302], ["C", 0.8333, 0.1667, 0.4302], ["Si", 1.0, 0.5, 0.3878], ["Si", 0.1667, 0.8333, 0.3878], ["Si", 0.0, 0.0, 0.3878], ["Si", 0.1667, 0.3333, 0.3878], ["Si", 0.3333, 0.6667, 0.3878], ["Si", 0.3333, 0.1667, 0.3878], ["Si", 0.5, 0.5, 0.3878], ["Si", 0.6667, 0.8333, 0.3878], ["Si", 0.5, 1.0, 0.3878], ["Si", 0.6667, 0.3333, 0.3878], ["Si", 0.8333, 0.6667, 0.3878], ["Si", 0.8333, 0.1667, 0.3878], ["C", 0.1667, 0.6667, 0.3737], ["C", 0.3333, 0.0, 0.3737], ["C", 0.1667, 0.1667, 0.3737], ["C", 0.3333, 0.5, 0.3737], ["C", 0.5, 0.8333, 0.3737], ["C", 0.5, 0.3333, 0.3737], ["C", 0.6667, 0.6667, 0.3737], ["C", 0.8333, 0.0, 0.3737], ["C", 0.6667, 0.1667, 0.3737], ["C", 0.8333, 0.5, 0.3737], ["C", 0.0, 0.8333, 0.3737], ["C", 0.0, 0.3333, 0.3737], ["H", 0.1667, 0.6667, 0.3497], ["H", 0.3333, 0.0, 0.3497], ["H", 0.1667, 0.1667, 0.3497], ["H", 0.3333, 0.5, 0.3497], ["H", 0.5, 0.8333, 0.3497], ["H", 0.5, 0.3333, 0.3497], ["H", 0.6667, 0.6667, 0.3497], ["H", 0.8333, 0.0, 0.3497], ["H", 0.6667, 0.1667, 0.3497], ["H", 0.8333, 0.5, 0.3497], ["H", 0.0, 0.8333, 0.3497], ["H", 0.0, 0.3333, 0.3497], ["Si", 0.9996, 0.5033, 0.9995], ["Si", 0.1678, 0.8333, 0.9996], ["Si", 0.0036, 0.0049, 0.999], ["Si", 0.1633, 0.3372, 0.0017], ["Si", 0.3305, 0.6671, 0.9981], ["Si", 0.3335, 0.167, 0.002], ["Si", 0.489, 0.4914, 0.001], ["Si", 0.6686, 0.8346, 0.9987], ["Si", 0.5052, 0.0056, 0.9998], ["Si", 0.6692, 0.3369, 0.0002], ["Si", 0.8293, 0.6661, 0.9977], ["Si", 0.8331, 0.1671, 0.0], ["C", 0.1668, 0.6681, 0.0141], ["C", 0.335, 0.0, 0.014], ["C", 0.1671, 0.1694, 0.0146], ["C", 0.33, 0.5029, 0.0148], ["C", 0.5008, 0.8351, 0.0121], ["C", 0.5006, 0.3319, 0.0149], ["C", 0.6614, 0.6645, 0.0129], ["C", 0.8347, 0.0005, 0.0135], ["C", 0.6685, 0.1691, 0.0144], ["C", 0.8337, 0.5033, 0.0138], ["C", 0.9998, 0.835, 0.0123], ["C", 0.996, 0.3345, 0.0142], ["Si", 0.1667, 0.6668, 0.0561], ["Si", 0.3338, 0.9996, 0.0563], ["Si", 0.1664, 0.1668, 0.0566], ["Si", 0.3328, 0.5011, 0.0565], ["Si", 0.5, 0.8333, 0.0555], ["Si", 0.5005, 0.3333, 0.0567], ["Si", 0.6658, 0.6664, 0.0556], ["Si", 0.8336, 0.9998, 0.056], ["Si", 0.6671, 0.1671, 0.0564], ["Si", 0.8336, 0.501, 0.0559], ["Si", 0.9997, 0.8333, 0.0554], ["Si", 0.9989, 0.3337, 0.0563], ["C", 0.1667, 0.5, 0.0703], ["C", 0.3333, 0.8333, 0.0703], ["C", 0.1667, 1.0, 0.0703], ["C", 0.3333, 0.3333, 0.0703], ["C", 0.5, 0.6667, 0.0703], ["C", 0.5, 0.1667, 0.0703], ["C", 0.6667, 0.5, 0.0703], ["C", 0.8333, 0.8333, 0.0703], ["C", 0.6667, 1.0, 0.0703], ["C", 0.8333, 0.3333, 0.0703], ["C", 0.0, 0.6667, 0.0703], ["C", 0.0, 0.1667, 0.0703], ["Si", 0.1667, 0.5, 0.1127], ["Si", 0.3333, 0.8333, 0.1127], ["Si", 0.1667, 1.0, 0.1127], ["Si", 0.3333, 0.3333, 0.1127], ["Si", 0.5, 0.6667, 0.1127], ["Si", 0.5, 0.1667, 0.1127], ["Si", 0.6667, 0.5, 0.1127], ["Si", 0.8333, 0.8333, 0.1127], ["Si", 0.6667, 1.0, 0.1127], ["Si", 0.8333, 0.3333, 0.1127], ["Si", 0.0, 0.6667, 0.1127], ["Si", 0.0, 0.1667, 0.1127], ["C", 0.1667, 0.6667, 0.1268], ["C", 0.3333, 0.0, 0.1268], ["C", 0.1667, 0.1667, 0.1268], ["C", 0.3333, 0.5, 0.1268], ["C", 0.5, 0.8333, 0.1268], ["C", 0.5, 0.3333, 0.1268], ["C", 0.6667, 0.6667, 0.1268], ["C", 0.8333, 0.0, 0.1268], ["C", 0.6667, 0.1667, 0.1268], ["C", 0.8333, 0.5, 0.1268], ["C", 0.0, 0.8333, 0.1268], ["C", 0.0, 0.3333, 0.1268], ["Si", 0.1667, 0.6667, 0.169], ["Si", 0.3333, 0.0, 0.169], ["Si", 0.1667, 0.1667, 0.169], ["Si", 0.3333, 0.5, 0.169], ["Si", 0.5, 0.8333, 0.169], ["Si", 0.5, 0.3333, 0.169], ["Si", 0.6667, 0.6667, 0.169], ["Si", 0.8333, 0.0, 0.169], ["Si", 0.6667, 0.1667, 0.169], ["Si", 0.8333, 0.5, 0.169], ["Si", 0.0, 0.8333, 0.169], ["Si", 0.0, 0.3333, 0.169], ["C", 1.0, 0.5, 0.183], ["C", 0.1667, 0.8333, 0.183], ["C", 0.0, 0.0, 0.183], ["C", 0.1667, 0.3333, 0.183], ["C", 0.3333, 0.6667, 0.183], ["C", 0.3333, 0.1667, 0.183], ["C", 0.5, 0.5, 0.183], ["C", 0.6667, 0.8333, 0.183], ["C", 0.5, 1.0, 0.183], ["C", 0.6667, 0.3333, 0.183], ["C", 0.8333, 0.6667, 0.183], ["C", 0.8333, 0.1667, 0.183], ["Si", 1.0, 0.5, 0.2253], ["Si", 0.1667, 0.8333, 0.2253], ["Si", 0.0, 0.0, 0.2253], ["Si", 0.1667, 0.3333, 0.2253], ["Si", 0.3333, 0.6667, 0.2253], ["Si", 0.3333, 0.1667, 0.2253], ["Si", 0.5, 0.5, 0.2253], ["Si", 0.6667, 0.8333, 0.2253], ["Si", 0.5, 1.0, 0.2253], ["Si", 0.6667, 0.3333, 0.2253], ["Si", 0.8333, 0.6667, 0.2253], ["Si", 0.8333, 0.1667, 0.2253], ["C", 0.1667, 0.6667, 0.2394], ["C", 0.3333, 0.0, 0.2394], ["C", 0.1667, 0.1667, 0.2394], ["C", 0.3333, 0.5, 0.2394], ["C", 0.5, 0.8333, 0.2394], ["C", 0.5, 0.3333, 0.2394], ["C", 0.6667, 0.6667, 0.2394], ["C", 0.8333, 0.0, 0.2394], ["C", 0.6667, 0.1667, 0.2394], ["C", 0.8333, 0.5, 0.2394], ["C", 0.0, 0.8333, 0.2394], ["C", 0.0, 0.3333, 0.2394], ["H", 0.1667, 0.6667, 0.2634], ["H", 0.3333, 0.0, 0.2634], ["H", 0.1667, 0.1667, 0.2634], ["H", 0.3333, 0.5, 0.2634], ["H", 0.5, 0.8333, 0.2634], ["H", 0.5, 0.3333, 0.2634], ["H", 0.6667, 0.6667, 0.2634], ["H", 0.8333, 0.0, 0.2634], ["H", 0.6667, 0.1667, 0.2634], ["H", 0.8333, 0.5, 0.2634], ["H", 0.0, 0.8333, 0.2634], ["H", 0.0, 0.3333, 0.2634], ["O", 0.2536, 0.0948, 0.9111], ["O", 0.834, 0.1796, 0.8462], ["O", 0.7467, 0.8105, 0.718], ["O", 0.3521, 0.3758, 0.9062], ["O", 0.3937, 0.6919, 0.7205], ["O", 0.3688, 0.6216, 0.8342], ["O", 0.6754, 0.334, 0.9637], ["O", 0.7279, 0.2432, 0.7981], ["O", 0.3843, 0.3935, 0.8485], ["Nd", 0.614, 0.6056, 0.9326], ["O", 0.1031, 0.5628, 0.8042], ["Hf", 0.3811, 0.2862, 0.7503], ["O", 0.1082, 0.4635, 0.7048], ["O", 0.5187, 0.1664, 0.9095], ["O", 0.3498, 0.174, 0.6506], ["Hf", 0.7689, 0.6213, 0.7431], ["Nd", 0.0961, 0.888, 0.8836], ["O", 0.4223, 0.7051, 0.7806], ["Hf", 0.6948, 0.2084, 0.9336], ["O", 0.2767, 0.8376, 0.9091], ["O", 0.0128, 0.0265, 0.9618], ["Hf", 0.6977, 0.7334, 0.8612], ["O", 0.1326, 0.8041, 0.7093], ["O", 0.3865, 0.0643, 0.718], ["Nd", 0.3467, 0.5233, 0.6801], ["Hf", 0.8401, 0.5252, 0.8804], ["O", 0.0092, 0.5141, 0.9632], ["Hf", 0.1558, 0.6363, 0.9326], ["O", 0.7129, 0.8832, 0.8337], ["Hf", 0.3142, 0.5, 0.8732], ["Nd", 0.3772, 0.8826, 0.6848], ["O", 0.8112, 0.8408, 0.9016], ["Hf", 0.7744, 0.9558, 0.6831], ["O", 0.6116, 0.6449, 0.7648], ["O", 0.7059, 0.3363, 0.6463], ["Hf", 0.9555, 0.2671, 0.8863], ["O", 0.3225, 0.1561, 0.9649], ["Nd", 0.6331, 0.1669, 0.7441], ["Hf", 0.9602, 0.3561, 0.8173], ["O", 0.9467, 0.1353, 0.7035], ["Nd", 0.5782, 0.3479, 0.6824], ["O", 0.3288, 0.6853, 0.6494], ["O", 0.4552, 0.4559, 0.9656], ["Hf", 0.6783, 0.0365, 0.8169], ["O", 0.512, 0.4938, 0.6505], ["Nd", 0.9811, 0.7267, 0.806], ["Hf", 0.3054, 0.7449, 0.8122], ["Hf", 0.9412, 0.3097, 0.6818], ["O", 0.7652, 0.0905, 0.9072], ["O", 0.8219, 0.1553, 0.9629], ["Hf", 0.2043, 0.9353, 0.7474], ["O", 0.8403, 0.357, 0.9027], ["O", 0.1692, 0.1079, 0.7389], ["O", 0.995, 0.2673, 0.7819], ["O", 0.5116, 0.0168, 0.6484], ["O", 0.0967, 0.3739, 0.8514], ["O", 0.5158, 0.6617, 0.8856], ["Hf", 0.3482, 0.0043, 0.9363], ["O", 0.5916, 0.3773, 0.737], ["O", 0.8125, 0.6614, 0.962], ["O", 0.3554, 0.3371, 0.7069], ["O", 0.6224, 0.9649, 0.7112], ["O", 0.9643, 0.9821, 0.6522], ["Nd", 0.166, 0.1182, 0.6837], ["O", 0.4676, 0.9599, 0.8185], ["Hf", 0.461, 0.54, 0.8017], ["O", 0.1513, 0.4827, 0.9039], ["O", 0.1291, 0.9894, 0.7953], ["O", 0.6843, 0.8446, 0.9614], ["O", 0.2508, 0.1008, 0.8544], ["Hf", 0.6614, 0.3903, 0.8124], ["O", 0.2023, 0.8382, 0.8353], ["O", 0.9983, 0.5018, 0.6518], ["O", 0.3191, 0.6651, 0.9615], ["Hf", 0.2189, 0.2389, 0.9378], ["O", 0.7797, 0.288, 0.7056], ["Hf", 0.4198, 0.2595, 0.8775], ["O", 0.484, 0.3647, 0.792], ["O", 0.8252, 0.1436, 0.6509], ["O", 0.1559, 0.3365, 0.9655], ["O", 0.8265, 0.5751, 0.7046], ["O", 0.6421, 0.4786, 0.8885], ["Nd", 0.9621, 0.0488, 0.7636], ["O", 0.2267, 0.7941, 0.7731], ["O", 0.8042, 0.5252, 0.7786], ["O", 0.6928, 0.982, 0.773], ["Hf", 0.8435, 0.9914, 0.9331], ["O", 0.9555, 0.8038, 0.7561], ["O", 0.3892, 0.1084, 0.773], ["Nd", 0.1815, 0.5336, 0.7521], ["O", 0.1582, 0.8307, 0.6502], ["O", 0.9987, 0.6559, 0.9065], ["Hf", 0.9915, 0.6656, 0.6761], ["O", 0.6536, 0.8278, 0.6504], ["O", 0.8503, 0.6717, 0.649], ["Hf", 0.322, 0.0517, 0.8177], ["O", 0.6495, 0.586, 0.8256], ["O", 0.854, 0.4633, 0.8382], ["O", 0.5185, 0.0287, 0.9622], ["O", 0.5214, 0.2288, 0.8404], ["O", 0.3075, 0.4168, 0.7681], ["O", 0.036, 0.1635, 0.9104], ["Hf", 0.576, 0.7987, 0.7443], ["O", 0.1465, 0.3207, 0.653], ["O", 0.8875, 0.7213, 0.8571], ["O", 0.1856, 0.8381, 0.9627]]}, "structure_after_r2scan": {"lattice_angstrom": [[9.228, 5.328, 0.0], [-9.228, 5.328, 0.0], [0.0, 0.0, 44.697]], "sites_fractional": [["Si", 0.9983, 0.4988, 0.6134], ["Si", 0.1663, 0.8338, 0.6129], ["Si", 0.9929, 0.9941, 0.6149], ["Si", 0.1631, 0.3281, 0.6151], ["Si", 0.3329, 0.6698, 0.613], ["Si", 0.3386, 0.1669, 0.6143], ["Si", 0.504, 0.4976, 0.6141], ["Si", 0.6624, 0.8287, 0.6129], ["Si", 0.5024, 0.0015, 0.6127], ["Si", 0.6733, 0.3317, 0.6118], ["Si", 0.8351, 0.6669, 0.612], ["Si", 0.8281, 0.1592, 0.6135], ["C", 0.1645, 0.6652, 0.5994], ["C", 0.3333, 0.9993, 0.5994], ["C", 0.1654, 0.1632, 0.6014], ["C", 0.3325, 0.4977, 0.6014], ["C", 0.4993, 0.8323, 0.5987], ["C", 0.5031, 0.3323, 0.5993], ["C", 0.6666, 0.6647, 0.5993], ["C", 0.8306, 0.996, 0.5993], ["C", 0.6683, 0.1642, 0.598], ["C", 0.8362, 0.5013, 0.5982], ["C", 0.0007, 0.8347, 0.599], ["C", 0.9977, 0.3302, 0.6009], ["Si", 0.1659, 0.6664, 0.5569], ["Si", 0.3331, 1.0, 0.5571], ["Si", 0.1662, 0.1657, 0.5578], ["Si", 0.3331, 0.4992, 0.5577], ["Si", 0.4999, 0.8332, 0.5568], ["Si", 0.5004, 0.333, 0.5571], ["Si", 0.6664, 0.6661, 0.5569], ["Si", 0.8327, 0.9992, 0.557], ["Si", 0.667, 0.1658, 0.5564], ["Si", 0.8342, 0.5005, 0.5565], ["Si", 0.0004, 0.8342, 0.5569], ["Si", 0.9994, 0.3328, 0.5574], ["C", 0.1667, 0.5, 0.5428], ["C", 0.3333, 0.8333, 0.5428], ["C", 0.1667, 1.0, 0.5428], ["C", 0.3333, 0.3333, 0.5428], ["C", 0.5, 0.6667, 0.5428], ["C", 0.5, 0.1667, 0.5428], ["C", 0.6667, 0.5, 0.5428], ["C", 0.8333, 0.8333, 0.5428], ["C", 0.6667, 1.0, 0.5428], ["C", 0.8333, 0.3333, 0.5428], ["C", 0.0, 0.6667, 0.5428], ["C", 0.0, 0.1667, 0.5428], ["Si", 0.1667, 0.5, 0.5005], ["Si", 0.3333, 0.8333, 0.5005], ["Si", 0.1667, 1.0, 0.5005], ["Si", 0.3333, 0.3333, 0.5005], ["Si", 0.5, 0.6667, 0.5005], ["Si", 0.5, 0.1667, 0.5005], ["Si", 0.6667, 0.5, 0.5005], ["Si", 0.8333, 0.8333, 0.5005], ["Si", 0.6667, 1.0, 0.5005], ["Si", 0.8333, 0.3333, 0.5005], ["Si", 0.0, 0.6667, 0.5005], ["Si", 0.0, 0.1667, 0.5005], ["C", 0.1667, 0.6667, 0.4863], ["C", 0.3333, 0.0, 0.4863], ["C", 0.1667, 0.1667, 0.4863], ["C", 0.3333, 0.5, 0.4863], ["C", 0.5, 0.8333, 0.4863], ["C", 0.5, 0.3333, 0.4863], ["C", 0.6667, 0.6667, 0.4863], ["C", 0.8333, 0.0, 0.4863], ["C", 0.6667, 0.1667, 0.4863], ["C", 0.8333, 0.5, 0.4863], ["C", 0.0, 0.8333, 0.4863], ["C", 0.0, 0.3333, 0.4863], ["Si", 0.1667, 0.6667, 0.4441], ["Si", 0.3333, 0.0, 0.4441], ["Si", 0.1667, 0.1667, 0.4441], ["Si", 0.3333, 0.5, 0.4441], ["Si", 0.5, 0.8333, 0.4441], ["Si", 0.5, 0.3333, 0.4441], ["Si", 0.6667, 0.6667, 0.4441], ["Si", 0.8333, 0.0, 0.4441], ["Si", 0.6667, 0.1667, 0.4441], ["Si", 0.8333, 0.5, 0.4441], ["Si", 0.0, 0.8333, 0.4441], ["Si", 0.0, 0.3333, 0.4441], ["C", 1.0, 0.5, 0.4302], ["C", 0.1667, 0.8333, 0.4302], ["C", 0.0, 0.0, 0.4302], ["C", 0.1667, 0.3333, 0.4302], ["C", 0.3333, 0.6667, 0.4302], ["C", 0.3333, 0.1667, 0.4302], ["C", 0.5, 0.5, 0.4302], ["C", 0.6667, 0.8333, 0.4302], ["C", 0.5, 1.0, 0.4302], ["C", 0.6667, 0.3333, 0.4302], ["C", 0.8333, 0.6667, 0.4302], ["C", 0.8333, 0.1667, 0.4302], ["Si", 1.0, 0.5, 0.3878], ["Si", 0.1667, 0.8333, 0.3878], ["Si", 0.0, 0.0, 0.3878], ["Si", 0.1667, 0.3333, 0.3878], ["Si", 0.3333, 0.6667, 0.3878], ["Si", 0.3333, 0.1667, 0.3878], ["Si", 0.5, 0.5, 0.3878], ["Si", 0.6667, 0.8333, 0.3878], ["Si", 0.5, 1.0, 0.3878], ["Si", 0.6667, 0.3333, 0.3878], ["Si", 0.8333, 0.6667, 0.3878], ["Si", 0.8333, 0.1667, 0.3878], ["C", 0.1667, 0.6667, 0.3737], ["C", 0.3333, 0.0, 0.3737], ["C", 0.1667, 0.1667, 0.3737], ["C", 0.3333, 0.5, 0.3737], ["C", 0.5, 0.8333, 0.3737], ["C", 0.5, 0.3333, 0.3737], ["C", 0.6667, 0.6667, 0.3737], ["C", 0.8333, 0.0, 0.3737], ["C", 0.6667, 0.1667, 0.3737], ["C", 0.8333, 0.5, 0.3737], ["C", 0.0, 0.8333, 0.3737], ["C", 0.0, 0.3333, 0.3737], ["H", 0.1667, 0.6667, 0.3497], ["H", 0.3333, 0.0, 0.3497], ["H", 0.1667, 0.1667, 0.3497], ["H", 0.3333, 0.5, 0.3497], ["H", 0.5, 0.8333, 0.3497], ["H", 0.5, 0.3333, 0.3497], ["H", 0.6667, 0.6667, 0.3497], ["H", 0.8333, 0.0, 0.3497], ["H", 0.6667, 0.1667, 0.3497], ["H", 0.8333, 0.5, 0.3497], ["H", 0.0, 0.8333, 0.3497], ["H", 0.0, 0.3333, 0.3497], ["Si", 0.9994, 0.5022, 0.9995], ["Si", 0.1667, 0.8319, 0.0], ["Si", 0.0024, 0.0049, 0.9993], ["Si", 0.1653, 0.3365, 0.0011], ["Si", 0.3306, 0.6664, 0.9983], ["Si", 0.3333, 0.1681, 0.0017], ["Si", 0.493, 0.4957, 0.0005], ["Si", 0.6679, 0.8331, 0.9986], ["Si", 0.5044, 0.0055, 0.9997], ["Si", 0.6691, 0.3375, 0.0002], ["Si", 0.831, 0.6665, 0.998], ["Si", 0.8321, 0.1666, 0.9998], ["C", 0.1664, 0.6671, 0.0141], ["C", 0.3345, 0.0003, 0.0137], ["C", 0.1669, 0.1689, 0.0145], ["C", 0.3312, 0.5026, 0.0145], ["C", 0.5008, 0.8351, 0.0118], ["C", 0.5006, 0.3332, 0.0144], ["C", 0.6638, 0.6658, 0.0132], ["C", 0.8335, 0.0002, 0.0133], ["C", 0.668, 0.1693, 0.0141], ["C", 0.8341, 0.5031, 0.0137], ["C", 0.0001, 0.8354, 0.0123], ["C", 0.9971, 0.3338, 0.0137], ["Si", 0.1665, 0.6664, 0.0561], ["Si", 0.3337, 0.9997, 0.0563], ["Si", 0.1664, 0.1668, 0.0565], ["Si", 0.3329, 0.5009, 0.0563], ["Si", 0.5, 0.8333, 0.0554], ["Si", 0.5004, 0.3334, 0.0565], ["Si", 0.6661, 0.6666, 0.0557], ["Si", 0.8333, 0.9997, 0.0559], ["Si", 0.667, 0.1671, 0.0563], ["Si", 0.8336, 0.5008, 0.0559], ["Si", 0.9997, 0.8334, 0.0555], ["Si", 0.9991, 0.3334, 0.0561], ["C", 0.1667, 0.5, 0.0703], ["C", 0.3333, 0.8333, 0.0703], ["C", 0.1667, 1.0, 0.0703], ["C", 0.3333, 0.3333, 0.0703], ["C", 0.5, 0.6667, 0.0703], ["C", 0.5, 0.1667, 0.0703], ["C", 0.6667, 0.5, 0.0703], ["C", 0.8333, 0.8333, 0.0703], ["C", 0.6667, 1.0, 0.0703], ["C", 0.8333, 0.3333, 0.0703], ["C", 0.0, 0.6667, 0.0703], ["C", 0.0, 0.1667, 0.0703], ["Si", 0.1667, 0.5, 0.1127], ["Si", 0.3333, 0.8333, 0.1127], ["Si", 0.1667, 1.0, 0.1127], ["Si", 0.3333, 0.3333, 0.1127], ["Si", 0.5, 0.6667, 0.1127], ["Si", 0.5, 0.1667, 0.1127], ["Si", 0.6667, 0.5, 0.1127], ["Si", 0.8333, 0.8333, 0.1127], ["Si", 0.6667, 1.0, 0.1127], ["Si", 0.8333, 0.3333, 0.1127], ["Si", 0.0, 0.6667, 0.1127], ["Si", 0.0, 0.1667, 0.1127], ["C", 0.1667, 0.6667, 0.1268], ["C", 0.3333, 0.0, 0.1268], ["C", 0.1667, 0.1667, 0.1268], ["C", 0.3333, 0.5, 0.1268], ["C", 0.5, 0.8333, 0.1268], ["C", 0.5, 0.3333, 0.1268], ["C", 0.6667, 0.6667, 0.1268], ["C", 0.8333, 0.0, 0.1268], ["C", 0.6667, 0.1667, 0.1268], ["C", 0.8333, 0.5, 0.1268], ["C", 0.0, 0.8333, 0.1268], ["C", 0.0, 0.3333, 0.1268], ["Si", 0.1667, 0.6667, 0.169], ["Si", 0.3333, 0.0, 0.169], ["Si", 0.1667, 0.1667, 0.169], ["Si", 0.3333, 0.5, 0.169], ["Si", 0.5, 0.8333, 0.169], ["Si", 0.5, 0.3333, 0.169], ["Si", 0.6667, 0.6667, 0.169], ["Si", 0.8333, 0.0, 0.169], ["Si", 0.6667, 0.1667, 0.169], ["Si", 0.8333, 0.5, 0.169], ["Si", 0.0, 0.8333, 0.169], ["Si", 0.0, 0.3333, 0.169], ["C", 1.0, 0.5, 0.183], ["C", 0.1667, 0.8333, 0.183], ["C", 0.0, 0.0, 0.183], ["C", 0.1667, 0.3333, 0.183], ["C", 0.3333, 0.6667, 0.183], ["C", 0.3333, 0.1667, 0.183], ["C", 0.5, 0.5, 0.183], ["C", 0.6667, 0.8333, 0.183], ["C", 0.5, 1.0, 0.183], ["C", 0.6667, 0.3333, 0.183], ["C", 0.8333, 0.6667, 0.183], ["C", 0.8333, 0.1667, 0.183], ["Si", 1.0, 0.5, 0.2253], ["Si", 0.1667, 0.8333, 0.2253], ["Si", 0.0, 0.0, 0.2253], ["Si", 0.1667, 0.3333, 0.2253], ["Si", 0.3333, 0.6667, 0.2253], ["Si", 0.3333, 0.1667, 0.2253], ["Si", 0.5, 0.5, 0.2253], ["Si", 0.6667, 0.8333, 0.2253], ["Si", 0.5, 1.0, 0.2253], ["Si", 0.6667, 0.3333, 0.2253], ["Si", 0.8333, 0.6667, 0.2253], ["Si", 0.8333, 0.1667, 0.2253], ["C", 0.1667, 0.6667, 0.2394], ["C", 0.3333, 0.0, 0.2394], ["C", 0.1667, 0.1667, 0.2394], ["C", 0.3333, 0.5, 0.2394], ["C", 0.5, 0.8333, 0.2394], ["C", 0.5, 0.3333, 0.2394], ["C", 0.6667, 0.6667, 0.2394], ["C", 0.8333, 0.0, 0.2394], ["C", 0.6667, 0.1667, 0.2394], ["C", 0.8333, 0.5, 0.2394], ["C", 0.0, 0.8333, 0.2394], ["C", 0.0, 0.3333, 0.2394], ["H", 0.1667, 0.6667, 0.2634], ["H", 0.3333, 0.0, 0.2634], ["H", 0.1667, 0.1667, 0.2634], ["H", 0.3333, 0.5, 0.2634], ["H", 0.5, 0.8333, 0.2634], ["H", 0.5, 0.3333, 0.2634], ["H", 0.6667, 0.6667, 0.2634], ["H", 0.8333, 0.0, 0.2634], ["H", 0.6667, 0.1667, 0.2634], ["H", 0.8333, 0.5, 0.2634], ["H", 0.0, 0.8333, 0.2634], ["H", 0.0, 0.3333, 0.2634], ["O", 0.2076, 0.051, 0.9147], ["O", 0.823, 0.1892, 0.8476], ["O", 0.7668, 0.8292, 0.7189], ["O", 0.3432, 0.3539, 0.9034], ["O", 0.3956, 0.6901, 0.7179], ["O", 0.365, 0.6175, 0.8349], ["O", 0.6756, 0.335, 0.9634], ["O", 0.7285, 0.2473, 0.7931], ["O", 0.3864, 0.394, 0.8454], ["Nd", 0.6324, 0.6116, 0.9324], ["O", 0.1138, 0.5484, 0.8007], ["Hf", 0.3829, 0.2877, 0.7502], ["O", 0.1115, 0.4553, 0.7055], ["O", 0.5053, 0.1686, 0.9095], ["O", 0.3508, 0.1749, 0.6511], ["Hf", 0.7781, 0.6274, 0.7426], ["Nd", 0.1182, 0.8759, 0.8804], ["O", 0.4333, 0.6994, 0.7799], ["Hf", 0.6849, 0.2038, 0.9339], ["O", 0.2819, 0.833, 0.9091], ["O", 0.0085, 0.0276, 0.962], ["Hf", 0.7042, 0.7361, 0.8609], ["O", 0.1285, 0.795, 0.7098], ["O", 0.3865, 0.0508, 0.717], ["Nd", 0.3388, 0.516, 0.6793], ["Hf", 0.8462, 0.5258, 0.8783], ["O", 0.008, 0.5103, 0.963], ["Hf", 0.1571, 0.6326, 0.9334], ["O", 0.7176, 0.887, 0.834], ["Hf", 0.3152, 0.4938, 0.8741], ["Nd", 0.3737, 0.8747, 0.6839], ["O", 0.805, 0.8371, 0.9015], ["Hf", 0.7746, 0.9598, 0.6815], ["O", 0.6032, 0.626, 0.7587], ["O", 0.7017, 0.3338, 0.647], ["Hf", 0.9452, 0.2633, 0.8868], ["O", 0.3227, 0.1586, 0.9645], ["Nd", 0.6207, 0.1526, 0.7424], ["Hf", 0.9701, 0.3506, 0.8182], ["O", 0.9495, 0.1344, 0.7043], ["Nd", 0.5815, 0.359, 0.6829], ["O", 0.3307, 0.6824, 0.6495], ["O", 0.4712, 0.475, 0.9646], ["Hf", 0.7092, 0.0467, 0.8132], ["O", 0.5102, 0.4945, 0.651], ["Nd", 0.9986, 0.7274, 0.8052], ["Hf", 0.3231, 0.7475, 0.8109], ["Hf", 0.9404, 0.3111, 0.6823], ["O", 0.7569, 0.0879, 0.9075], ["O", 0.8169, 0.1532, 0.9625], ["Hf", 0.2101, 0.9349, 0.7477], ["O", 0.8325, 0.3561, 0.9025], ["O", 0.174, 0.1056, 0.7376], ["O", 0.9355, 0.1774, 0.7941], ["O", 0.511, 0.0109, 0.6484], ["O", 0.0971, 0.3648, 0.8521], ["O", 0.5178, 0.6514, 0.8849], ["Hf", 0.3358, 0.9961, 0.9371], ["O", 0.591, 0.3637, 0.7366], ["O", 0.8205, 0.6643, 0.962], ["O", 0.3602, 0.3405, 0.7067], ["O", 0.6165, 0.9575, 0.7083], ["O", 0.9731, 0.9864, 0.6522], ["Nd", 0.1705, 0.1257, 0.6833], ["O", 0.4866, 0.9633, 0.8144], ["Hf", 0.454, 0.5248, 0.8039], ["O", 0.154, 0.4818, 0.9037], ["O", 0.152, 0.9781, 0.795], ["O", 0.6824, 0.838, 0.961], ["O", 0.2789, 0.0974, 0.8554], ["Hf", 0.6757, 0.3941, 0.8086], ["O", 0.2184, 0.8328, 0.8345], ["O", 0.9976, 0.5007, 0.6521], ["O", 0.3184, 0.6644, 0.9617], ["Hf", 0.2059, 0.222, 0.9366], ["O", 0.7812, 0.2877, 0.7061], ["Hf", 0.4437, 0.2711, 0.8752], ["O", 0.4875, 0.3608, 0.7915], ["O", 0.8285, 0.1448, 0.6511], ["O", 0.1631, 0.3337, 0.9648], ["O", 0.8169, 0.5748, 0.703], ["O", 0.6499, 0.485, 0.8867], ["Nd", 0.9464, 0.0344, 0.7553], ["O", 0.2334, 0.785, 0.7713], ["O", 0.8213, 0.5364, 0.777], ["O", 0.6889, 0.974, 0.7683], ["Hf", 0.8388, 0.9895, 0.9332], ["O", 0.9581, 0.8126, 0.7574], ["O", 0.3984, 0.1091, 0.7712], ["Nd", 0.2033, 0.5528, 0.7507], ["O", 0.1596, 0.8276, 0.6502], ["O", 0.0031, 0.6508, 0.9046], ["Hf", 0.99, 0.6663, 0.6755], ["O", 0.6583, 0.8263, 0.6498], ["O", 0.8504, 0.6722, 0.6484], ["Hf", 0.3441, 0.0525, 0.8169], ["O", 0.653, 0.5913, 0.8233], ["O", 0.8681, 0.4687, 0.8358], ["O", 0.5149, 0.0288, 0.9618], ["O", 0.5442, 0.2425, 0.839], ["O", 0.2965, 0.4077, 0.7692], ["O", 0.0251, 0.16, 0.9101], ["Hf", 0.5789, 0.7921, 0.7425], ["O", 0.1508, 0.319, 0.6529], ["O", 0.8977, 0.7263, 0.8549], ["O", 0.1821, 0.8313, 0.963]]}, "definitions": "The barrier for holes is the channel's valence edge less the insulator's, and that for electrons is the insulator's conduction edge less the channel's. By our own rule, the glass's valence edge passes over one filled level for every 20 anions, which in oxides usually puts it 0.2 to 0.7 eV under the highest, and with nitrogen can put it further. Its conduction edge passes over up to as many empty levels that are spread over fewer than ten atoms.", "run_times": ["r²SCAN and HSE06 on the channel's crystal in our DFT code (8 atoms): 8 s on 16 vCPUs (Intel Xeon).", "melt, quench and vibrations of the glass with PET-MAD, 6 runs (97 atoms): 1,496 to 2,676 s each on 4 vCPUs (AMD EPYC).", "r²SCAN relaxation of the glass in our DFT code, 6 runs (97 atoms): 206 to 702 s each on 16 vCPUs (AMD EPYC, Intel Xeon).", "levels of the glass in our DFT code, once with HSE06 and twice with dielectric-dependent PBE0, 6 runs (97 atoms): 371 to 950 s each on 16 vCPUs (AMD EPYC, Intel Xeon).", "melt and quench of the insulator on the channel with PET-MAD, 10 runs (274 atoms): 667 to 1,677 s each on 16 vCPUs (AMD EPYC, Intel Xeon).", "r²SCAN relaxation of the stack in our DFT code, 10 runs (370 atoms): 301 to 1,087 s each on 16 vCPUs (AMD EPYC, Intel Xeon)."]}